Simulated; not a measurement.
{"step": "CoCp2* → Co(Cp)* + (Cp)*", "covered_by": "Co*, 32 in the cell, or 20.5 a nm²", "abbreviations": {"Cp": "cyclopentadienyl, C5H5"}, "face": "CoSi(100)", "about": "Part of a network of reactions for the thermal atomic layer deposition of CoSi on itself. The slab was cut from the crystal at rev-vdW-DF2's lattice (a = 4.419 Å), and is 7.5 Å thick, with its lowest 50% of atoms held and Co and Si outermost. In rev-vdW-DF2 it had the lowest surface energy, by only 1 to 3%, of 29 endings of 6 low-index faces that aren't polar, each in its smallest cell, at chemical potentials midway between those of the film's equilibria with its two neighbouring solids. In rev-vdW-DF2's tests of this slab with Cl, CO and an adatom, a finer k-mesh than the energies' moved an energy of adsorption by up to 0.008 eV (0.5%), a wider cell (where the site was the same) by 0.005 eV (0.3%), and more held layers by 0.01 eV (0.7%), where the percentages are of those energies' mean size. The clean slab has no moment in rev-vdW-DF2, but r²SCAN+rVV10 has a magnetic state that is 20 meV an atom lower, which isn't used.", "method": "Plane-wave PAW DFT in our DFT code. rev-vdW-DF2 made the structures and vibrations, from starts that learned potentials proposed, and r²SCAN+rVV10, optB88-vdW and RPBE are single points on those structures. optB88-vdW is close kin to rev-vdW-DF2, so their agreement shows little. RPBE has no dispersion, so it binds large fragments too weakly, to the slab and to each other. A star marks what is adsorbed. Energies are electronic, with no zero-point energy unless they say so. PET-MAD ran with D3 dispersion. The slab is Co64Si64, with its lowest 64 atoms held, in a cell of 1.56 nm² by 27.5 Å, with a dipole correction. Its k-mesh is 2×2 shifted for structures and 2×2 shifted for energies, which are extrapolated from a Gaussian smearing of 0.2 eV. Each energy had a search for lower electronic states. rev-vdW-DF2's also tested for a magnet, and the other methods have spin only where it found one. In a bond or a structure the slab's atoms are marked (s) and the layer's (l), and z is from the slab's highest atom under the layer alone. Atoms count as bonded within 1.22 times the sum of their covalent radii plus 0.1 Å, and hollows of different stacking aren't told apart. Wavenumbers are with the slab held still, so by the reduced mass the stretch of a bond to one of its atoms is too low, by up to about half where that atom is much the lighter. The layer is held still too, so the stretch of a heavy atom's bond to one of its light atoms can be several times too low. The layer serves as the surface. Its atoms stay near their places in the lowest arrangement found in which all touch the slab, and none of the slab's moves by over about 1.8 Å. Each energy is taken against that layer alone. Whatever the equation names is added to the whole layer. Whether such a layer would form, or last at a process's temperature, isn't tested here. Each reactant and product is at its lowest found, in a cell of its own with the whole layer. But CoCp2* was sought by landing the free molecule, so a lower form may lie behind a barrier. A path may pass through such a form, and the values still count from the given one.", "the_layer_alone_in_rev-vdW-DF2": {"copies_by_their_bonds": {"Co to 1 Co and 1 Si": 16, "Co to 2 Co and 3 Si": 8, "Co to 3 Co and 2 Si": 8}, "contacts_of_bonding_length_between_copies": {"Co–Co": 96}}, "search": "The learned potential PET-MAD began 64 scans, and refined the lowest. DFT tried 3 of its lowest paths, and a lower one may exist. Moves between sites are taken to be faster than the step.", "known_errors": ["Against 15 barriers of small molecules on Ru, Rh, Ir and NiAl, derived from measurements (three are those of functionals that match molecular beams, one of them RPBE), the mean absolute error was 0.41 eV (46% of the mean size) in rev-vdW-DF2, 0.50 (55%) in r²SCAN+rVV10, 0.35 (39%) in optB88-vdW and 0.16 (18%) in RPBE. On average rev-vdW-DF2 put the 7 from the gas 0.56 eV (77%) too low, the 5 splittings on the surface 0.29 eV (31%) too low and the 3 recombinations 0.28 eV (22%) too high. In rev-vdW-DF2, 29 differences between them of over 0.2 eV (0.87 on average) were 58% off, and 86% had the right sign. So rev-vdW-DF2 missed our pass mark (0.2 eV and 25%, with differences under 50% off and 85% right in sign). RPBE met it. Trends between faces are barely tested. No measured case had a halogen, a precursor or a large ligand, or was on Mo or a silicide.", "In all 26 whole reactions that were checked against tabulated enthalpies (of metal halides, carbonyls and RuO₄), all four methods put the way from the gaseous precursor to the film too far uphill, by a mean 1.6 to 1.9 eV a molecule (47% to 57% of the mean size). Their spread doesn't show this error, and how it's shared among the steps is unknown.", "That check is of clean faces. Among spectators only two values were checked, water's binding among O on Ru and CO's barrier to burning among O on Rh (with 0.44 of a layer, against the measured 0.5), and the mean absolute error was 0.18 eV (20% of the mean size) in rev-vdW-DF2, 0.33 (37%) in r²SCAN+rVV10, 0.18 (21%) in optB88-vdW and 0.27 (30%) in RPBE. These are too few for a pass.", "A lower arrangement may exist. A fragment that is no step's reactant has seldom had such a start.", "Of 161 random states and tops on covered faces, a search twice as long from another seed found one lower by over 0.1 eV for 29 (18%), by 1.12 eV at most, and only a higher one for 25. It found one for 1 of the 2 that had none.", "In 14 random cases with no spin in the narrower cells, VASP's r²SCAN+rVV10 gave the saddles' heights over their two ends within 0.008 eV of this program's on average (1.0% of their mean size), and 0.04 eV at worst."], "outcome": "On the lowest proposed path DFT couldn't converge this step's saddle, so the barrier is only an estimate, which may be too high or too low. The top is no stationary point: DFT relaxed it with its reacting coordinates held where PET-MAD's path was highest, and with springs on any other bond within the adsorbate that was about to part. Its distances from the slab were held too, as a first relaxation slid away from that point or was otherwise unsound. ", "in_rev-vdW-DF2": {"apart": {"CoCp2*": "C to 1 Co (×2); C to 2 Co"}, "at_the_top": {"bonds_to_the_slab_Å": {"C12–Co(l)": [1.98, 1.99], "C14–Co(l)": [2.03], "C16–Co(l)": [2.02], "C18–Co(l)": [1.96], "C20–Co(l)": [2.07, 2.08]}, "own_bonds_Å": {"Co1–C2": 2.06, "Co1–C4": 2.09, "C2–C4": 1.43, "Co1–C6": 2.03, "C4–C6": 1.43, "Co1–C8": 2.08, "C6–C8": 1.45, "Co1–C10": 2.07, "C2–C10": 1.44, "C8–C10": 1.42, "Co1–C12": 2.06, "Co1–H13": 1.7, "C12–H13": 1.25, "C12–C14": 1.51, "C14–C16": 1.46, "C16–C18": 1.47, "Co1–C20": 2.06, "C12–C20": 1.55, "C18–C20": 1.49, "C20–H21": 1.16}, "bader_charge_e": -0.57, "bader_charges_e": {"Co1": 0.62, "C2": -0.11, "C4": -0.1, "C6": -0.12, "C8": -0.11, "C10": -0.11, "C12": -0.35, "C14": -0.16, "C16": -0.14, "C18": -0.14, "C20": -0.37}, "work_function_eV": {"the_layer_alone": 5.01, "with_it": 4.26}, "moment_of_the_cell_μB": {"the_layer_alone": 54.99, "with_it": 51.98}, "wavenumbers_cm-1": "57i 24 30 58 62 90 120 187 226 328 337 352 367 416 468 546 553 567 574 688 697 722 734 753 769 775 783 783 799 809 817 839 869 875 879 937 977 978 994 1026 1030 1036 1085 1100 1126 1204 1239 1255 1277 1311 1326 1388 1407 1638 2426 3050 3062 3075 3107 3124 3132 3138 3150"}}, "notes": ["CoCp2* is taken as it lands from the gas, with no full bond from its Co to the slab. A form with one may be much lower, and may be the one in which it lands on another face.", "The clean face's top is no saddle.", "The two faces' tops are bound in unlike ways, so their difference includes a change of path."], "doubts": ["Some of these results are doubtful; see the notes after them."], "notes_on_the_results": {"doubts": ["CoCp2* has a moment, but r²SCAN+rVV10 would make the whole slab a magnet. So that method ran without spin, and its energy includes rev-vdW-DF2's change with spin, of -6.08 eV.", "CoCp2* has a moment in RPBE that differs from rev-vdW-DF2's by over 2 μB, so that energy may include the slab's own magnetism.", "On PET-MAD 13 of 112 starts of CoCp2* broke up, so it may split as it lands. Its state is only the lowest that stayed whole.", "CoCp2* on the clean face has a moment, but r²SCAN+rVV10 would make the whole slab a magnet. So that method ran without spin, and its energy includes rev-vdW-DF2's change with spin, of -0.00 eV.", "The top has a moment, but r²SCAN+rVV10 would make the whole slab a magnet. So that method ran without spin, and its energy includes rev-vdW-DF2's change with spin, of -5.48 eV.", "The top has a moment in RPBE that differs from rev-vdW-DF2's by over 2 μB, so that energy may include the slab's own magnetism.", "The layer alone has a moment, but r²SCAN+rVV10 would make the whole slab a magnet. So that method ran without spin, and its energy includes rev-vdW-DF2's change with spin, of -6.51 eV.", "The clean face's top has a moment, but r²SCAN+rVV10 would make the whole slab a magnet. So that method ran without spin, and its energy includes rev-vdW-DF2's change with spin, of -0.12 eV."]}, "run_times": ["a search for a fragment's layers with the learned potential PET-MAD (165 atoms): 9,446 s on 16 vCPUs (AMD EPYC).", "anneals by molecular dynamics, and relaxations with a learned potential, and not DFT (160 atoms): 124 s on one shared H100.", "relaxations with a learned potential, and not DFT (160 atoms): 2 s on one shared H100.", "rev-vdW-DF2 relaxation of a slab in our DFT code, 4 runs (160 atoms): 483 to 549 s each on 16 vCPUs (AMD EPYC).", "rev-vdW-DF2 single point on a slab in our DFT code, with a search for lower electronic states, 6 runs (160 to 181 atoms): 81 to 1,157 s each on 16 vCPUs (AMD EPYC, Intel Xeon).", "a search for a fragment's poses with the learned potential PET-MAD (181 atoms): 4,143 s on 16 vCPUs (Intel Xeon).", "a search for a step's saddles with the learned potential PET-MAD (181 atoms): 13,363 s on 16 vCPUs (Intel Xeon).", "rev-vdW-DF2 search for a saddle and its ends in our DFT code, with the learned potential PET-MAD choosing the steps (181 atoms): 39,183 s on 16 vCPUs (AMD EPYC).", "r²SCAN+rVV10 single point on a slab in our DFT code, with a search for lower electronic states, 2 runs (160 to 181 atoms): 435 to 533 s each on 16 vCPUs (AMD EPYC, Intel Xeon).", "optB88-vdW single point on a slab in our DFT code, with a search for lower electronic states, 2 runs (160 to 181 atoms): 608 to 6,627 s each on 16 vCPUs (AMD EPYC, Intel Xeon).", "RPBE single point on a slab in our DFT code, with a search for lower electronic states, 2 runs (160 to 181 atoms): 867 to 1,016 s each on 16 vCPUs (AMD EPYC).", "rev-vdW-DF2 relaxation of a held top in our DFT code, with the learned potential PET-MAD choosing the steps (181 atoms): 717 s on 16 vCPUs (Intel Xeon).", "rev-vdW-DF2 force constants of an adsorbate by finite differences in our DFT code, 4 runs (181 atoms): 2,397 to 7,750 s each on 16 vCPUs (AMD EPYC, Intel Xeon)."]}